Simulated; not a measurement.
{"formula": "RaSr2Y6O12", "space_group": "P-6", "property": "refractive index and optical absorption", "method": {"name": "r²SCAN by independent particles, moved to HSE06's gap, without excitons, local fields, phonons or spin–orbit coupling", "program": "dft", "known_error": "In our tests on 54 crystals with direct gaps over 1.2 eV, it missed the refractive index measured below the gap by 3% on average, while Abbe numbers were about a quarter too high, and absorption near the edge was often only half the measured."}, "notes": ["The remaining notes are on the crystal's structure and ground state.", "Nearly all the compounds of Ra from which the hull is built are copies of like elements' compounds, so a missing competing phase is likelier than usual.", "The gap in r²SCAN is typically 20 to 30% too narrow, by our tests."], "values": {"refractive_index_at_long_wavelengths": 1.93, "electronic_permittivity": 3.72, "refractive_index_at_589_nm": 1.96, "refractive_index_at_589_nm_by_polarisation": {"across c": 1.95, "along c": 1.98}, "birefringence_at_long_wavelengths": 0.023, "birefringence_at_589_nm": 0.024, "abbe_number": 42, "onset_of_direct_absorption_at_1_per_μm_eV": 5.04, "onset_above_band_gap_eV": 0.55, "onset_of_direct_absorption_at_10_per_μm_eV": 6.31, "direct_absorption_at_589_nm_per_μm": 0, "efficiency_of_an_ideal_solar_cell_0.5_μm_thick_by_direct_absorption_percent": 0.0}, "structure": {"cell": {"a": 10.341, "c": 3.439}, "sites": [["Ra", "1a", 0, 0, 0], ["Sr", "1c", "1/3", "2/3", 0], ["Sr", "1f", "2/3", "1/3", 0.5], ["Y", "3j", 0.3488, 0.0004, 0], ["Y", "3k", 0.0014, 0.6529, 0.5], ["O", "3j", 0.1166, 0.803, 0], ["O", "3j", 0.5233, 0.395, 0], ["O", "3k", 0.1231, 0.5204, 0.5], ["O", "3k", 0.2841, 0.1029, 0.5]], "relaxed_in": "r²SCAN", "starting_structure": "a guess, made by putting other elements into another crystal's structure, with its cell estimated from like compounds, by learned potentials and a fit to DFT's volumes"}, "ground_state": {"method": "r²SCAN", "program": "dft", "energy_above_hull_meV_per_atom": 8, "magnetic_order": "none"}, "notes_on_the_results": {"notes": ["Every transition is moved up by 0.88 eV, which makes the least direct gap 4.49 eV, as in HSE06. That is also its band gap.", "The transition across r²SCAN's least direct gap, at Γ, is weak: its Kane energy 2|p|²/m is 0.12 eV, as a mean over polarisations (0.18 across c and 0.00 along c). That is summed over the 2 transitions within about 0.03 eV of the lowest. The first transition at that point whose mean Kane energy is 1 eV or more lies 1.68 eV higher.", "Direct absorption that is under 1 per μm, but can still matter in a thick piece, begins at the least direct gap of 4.49 eV.", "Some polarisation reaches 1 per μm at 4.85 eV, and at 5.16 eV all of them do, a spread of 0.31 eV. By axis, it is first reached at 4.85 eV across c and 5.16 eV along c. In between, the strongest absorption falls back to 0.94 per μm, at 4.94 eV.", "Up to 11 eV, the mean ε₂, smoothed by 0.1 eV, has peaks of 5.3 at 7.5 eV and 5.0 at 8.4 eV.", "The onsets share the error of HSE06's gap. In our tests on crystals other than halides to which it gave 4 to 6 eV, HSE06 missed 14 measured band gaps by 0.4 eV on average, nearly always too narrow, and 28 edges of absorption by as much, either way."]}, "run_times": {"this_property": ["HSE06 single point with band energies (21 atoms, 24 k-points, bands at 2 k-points): 23 s on 32 vCPUs (AMD EPYC).", "r²SCAN single point with independent-particle optics, 2 runs (21 atoms, 72 k-points): 34 s (1 k-point for the optics, 83 empty bands) and 16 min (112 empty bands, k·p interpolation between the k-points) on 4 vCPUs (AMD EPYC).", "Together these used 77 vCPU-minutes."]}}